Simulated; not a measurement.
{"formula": "La2Pd4PtSn3", "space_group": "P-4m2", "property": "Mössbauer parameters", "of": {"nucleus": "119Sn"}, "method": {"name": "r²SCAN", "program": "dft", "known_error": "In our tests its isomer shifts missed 27 measured ones by 0.12 mm/s on average, and its splittings were typically a quarter off, and too large for tin(II)."}, "notes": ["The parameters are for atoms at rest. Velocities are for the γ ray of 23.87 keV. The splitting has the sign of eQVzz, for the excited level's tabulated quadrupole moment Q of −132 mb (Stone, IAEA, INDC(NDS)-0833, 2021). A site's number counts its element's sites in the structure's order.", "The isomer shift is against CaSnO₃ or SnO₂, from the density at the nucleus by a straight line that is fitted to the measured shifts of 27 sites. How well it ranks similar crystals hasn't been tested.", "Spin–orbit coupling is left out, which can move the gradients at and beside Pt and Sn. In our tests it moved some heavy elements' by next to nothing, and Bi's in Bi₂Se₃ by over half."], "structure": {"cell": {"a": 4.38, "c": 11.431}, "sites": [["La", "2g", 0, 0.5, 0.2704], ["Pd", "1a", 0, 0, 0], ["Pd", "1b", 0.5, 0.5, 0], ["Pd", "2g", 0, 0.5, 0.6442], ["Pt", "1c", 0.5, 0.5, 0.5], ["Sn", "1d", 0, 0, 0.5], ["Sn", "2g", 0, 0.5, 0.8718]], "relaxed_in": "r²SCAN", "starting_structure": "a calculated one from the Alexandria database"}, "values": {"sites": {"Sn1": {"isomer_shift_mm_per_s": 1.87, "quadrupole_splitting_mm_per_s": 1.07, "Vzz_1e21_V_per_m2": -12.9, "asymmetry": 0, "Vzz_axis": "along c"}, "Sn2": {"isomer_shift_mm_per_s": 1.72, "quadrupole_splitting_mm_per_s": 0.28, "Vzz_1e21_V_per_m2": -3.36, "asymmetry": 0.31, "Vzz_axis": "along c (towards a neighbouring Pd)"}}, "mean_isomer_shift_mm_per_s": 1.77}, "ground_state": {"method": "r²SCAN", "program": "dft", "energy_above_hull_meV_per_atom": 80, "magnetic_order": "none"}, "notes_on_the_results": {"notes": ["By Löwdin's projections, Sn1's valence shell holds 1.43 s and 2.84 p electrons, of which the p orbital along the axis of Vzz holds 1.01 electrons, and the two across it 0.91 each on average; Sn2's valence shell holds 1.38 s and 2.87 p electrons, of which the p orbital along the axis of Vzz holds 0.95 electrons, and the two across it 0.96 each on average. These counts move charge from anions to cations, so they compare only between sites with like neighbours, and to about 0.03 electron. In our tests an imbalance of under 0.2 electron followed the gradient poorly. In a few test crystals an s electron was worth about +3.6 mm/s of shift, and a p electron −0.4."]}, "run_times": {"this_property": ["r²SCAN single point with electric field gradients, 2 runs (10 atoms): 17 s (864 k-points) and 35 s (1,690 k-points) on 16 vCPUs.", "r²SCAN single point (10 atoms, 384 k-points): 83 s on 4 vCPUs (Intel Xeon).", "Together these used 19 vCPU-minutes."]}}